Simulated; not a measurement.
{"formula": "HgSe", "space_group": "F-43m", "property": "sound speeds, the Debye temperature, and rough estimates of the thermal conductivity", "method": {"name": "Christoffel's equation for sound, starting from the crystal as relaxed in revPBE", "program": "dft", "run_in": "revPBE", "by_quantity": ["Debye temperature, longitudinal speed of sound, transverse speed of sound: revPBE, from the elastic constants"], "in_general": "The elastic constants, from strained cells in the ground state's own method, give the speeds and the Debye temperature. Cahill's model gives the conductivity of a glass, and Slack's formula a rough one for the crystal, with no scattering calculated and the anharmonicity guessed from Poisson's ratio. In our test on 51 measured crystals, with r²SCAN's elastic constants, Slack's was typically off by a factor of 2.6, either way. The ground state's own program gives the stresses. Our own scripts fit the elastic constants to them, and apply the published formulas."}, "structure": {"cell": {"a": 6.328}, "sites": [["Hg", "4a", 0, 0, 0], ["Se", "4c", 0.25, 0.25, 0.25]], "relaxed_in": "revPBE", "starting_structure": "a measured one from the Crystallography Open Database"}, "values": {"longitudinal_sound_speed_of_a_polycrystal_in_km/s": 2.76, "shear_sound_speed_of_a_polycrystal_in_km/s": 1.37, "Debye_mean_of_the_sound_speeds_in_km/s": 1.52, "highest_sound_speed_in_any_direction_in_km/s": 2.99, "lowest_sound_speed_in_any_direction_in_km/s": 1.01, "acoustic_impedance_of_a_polycrystal_in_MRayl": 20.3, "Debye_temperature_from_the_elastic_constants_in_K": 143, "least_lattice_thermal_conductivity_at_300_K_by_Cahill's_model_in_W/(m_K)": 0.3, "lattice_thermal_conductivity_at_300_K_by_Slack's_formula_in_W/(m_K)": null}, "notes_on_the_results": {"notes": ["Sound, from the elastic constants by the DFT code's revPBE: in a polycrystal 2.76 km/s lengthwise and 1.37 in shear, from a bulk modulus of 37.5 GPa, a shear modulus of 13.9 GPa and a density of 7.33 g/cm³. Its acoustic impedance is 20.3 MRayl.", "The three waves' speeds in km/s are 2.54, 1.69 and 1.69 along a. Over all directions they range from 1.01 to 2.99.", "Debye temperature: 143 K, from a mean speed of 1.52 km/s, which is over the single crystal's directions and weights the slowest waves most.", "Cahill's model gives 0.30 W/(m K) at 300 K for the conductivity that its lattice would have as a glass, which is roughly the least that it could have.", "In revPBE it is a metal, whose electrons carry and scatter heat, so Slack's estimate is left out."]}, "run_times": {"this_calculation": ["revPBE relaxation in a fixed cell for the elastic constants, 2 runs (2 atoms, 18×18×18 k-mesh, 3 steps): 17 to 19 s each on 16 vCPUs (Intel Xeon)."]}}